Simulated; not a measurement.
{"material": "amorphous Si₇₇B₁₈H₅ at 2.435 g/cm³", "nominal_atomic_percent": {"B": 18.0, "H": 5.0, "Si": 77.0}, "how_its_cells_were_made": "Learned potentials (NEPs) cooled 6 melts of about 104 atoms (starting temperature 2300 to 2600 K) at 5 to 22 K/ps, at the stated density. Of several coolings of each, the amorphous one of lowest energy was annealed by the learned potential PET-MAD. The amorphous ones were 6 from NEP89. VASP, in r²SCAN+rVV10 without spin, then relaxed each glass's atoms at 0 K. Springs hindered gas molecules from forming while it was hot. The density is an input. So fast a quench leaves far more dangling bonds than a real film has, and the composition may really crystallise or unmix.", "cell": "Number 6 of 6. One cell's values scatter about the glass's.", "atoms_in_the_cell": {"B": 19, "H": 5, "Si": 80}, "structure": {"method": "A learned potential's quench, last relaxed in r²SCAN+rVV10 by our DFT code.", "cubic_cell_side_angstrom": 11.878, "positions_angstrom": {"B": [[4.98, 3.87, 7.79], [5.55, 3.83, 11.76], [5.9, 11.19, 11.15], [0.82, 11.2, 10.8], [4.06, 6.67, 5.12], [4.01, 8.45, 5.41], [11.66, 10.22, 5.56], [3.27, 1.21, 0.33], [7.17, 1.26, 5.9], [6.65, 3.68, 8.2], [6.04, 11.43, 0.96], [0.9, 0.88, 10.03], [6.48, 2.48, 11.47], [11.44, 1.38, 4.09], [8.44, 6.3, 7.51], [11.16, 10.43, 11.44], [5.18, 7.39, 6.24], [4.76, 5.04, 10.96], [0.83, 9.2, 2.47]], "H": [[5.34, 8.65, 5.85], [6.34, 0.65, 5.27], [10.69, 10.89, 8.28], [0.42, 1.5, 4.93], [1.34, 10.28, 10.18]], "Si": [[10.5, 11.55, 4.56], [2.61, 3.46, 5.17], [1.51, 7.64, 11.25], [10.5, 2.11, 0.87], [0.88, 5.41, 11.32], [2.49, 2.12, 10.57], [1.56, 2.79, 7.16], [2.01, 7.0, 5.0], [10.21, 1.1, 7.53], [4.47, 10.62, 8.15], [7.03, 7.77, 11.09], [6.18, 1.76, 7.61], [7.7, 3.12, 9.91], [5.64, 9.96, 2.33], [5.63, 5.27, 9.19], [7.81, 6.29, 9.43], [2.91, 4.34, 11.36], [0.66, 0.8, 7.99], [3.74, 1.87, 3.9], [8.74, 0.05, 6.06], [9.41, 10.65, 2.72], [5.95, 2.54, 3.33], [1.95, 5.87, 7.09], [6.66, 0.88, 9.86], [11.46, 8.05, 8.52], [4.88, 6.93, 11.56], [9.34, 11.15, 10.99], [8.36, 9.7, 6.67], [4.84, 6.17, 3.34], [1.38, 11.11, 6.31], [11.28, 2.09, 10.56], [7.87, 2.87, 4.85], [8.44, 8.18, 4.84], [9.21, 1.2, 9.61], [2.72, 11.22, 0.1], [2.07, 7.8, 1.62], [4.19, 10.31, 10.42], [11.84, 4.63, 7.61], [0.34, 1.39, 2.27], [10.23, 2.99, 4.31], [9.46, 4.19, 0.91], [11.32, 5.49, 1.34], [6.59, 9.48, 8.24], [10.93, 9.39, 1.52], [7.11, 6.7, 6.02], [7.36, 9.97, 10.43], [3.32, 0.07, 5.22], [8.03, 7.38, 1.25], [10.39, 6.53, 7.09], [0.53, 11.18, 1.06], [11.32, 4.32, 9.85], [10.17, 3.29, 6.62], [4.1, 10.05, 4.09], [7.72, 9.07, 2.84], [11.1, 5.1, 3.64], [7.69, 5.2, 2.04], [3.96, 4.94, 6.35], [2.85, 4.46, 1.87], [5.23, 7.46, 8.25], [5.09, 1.11, 11.75], [6.9, 1.4, 1.44], [3.45, 2.72, 8.51], [2.91, 9.39, 6.92], [2.61, 10.09, 2.21], [2.58, 2.12, 1.93], [3.6, 8.08, 10.03], [8.93, 0.37, 1.13], [4.47, 7.92, 1.76], [10.24, 7.37, 0.63], [8.03, 4.35, 6.92], [10.57, 7.12, 4.78], [10.66, 9.78, 7.24], [4.1, 0.82, 7.3], [1.89, 7.83, 8.3], [9.17, 4.78, 10.56], [0.41, 8.71, 4.39], [1.55, 5.02, 3.81], [5.47, 4.27, 1.86], [6.89, 5.06, 4.23], [11.27, 8.53, 10.78]]}}, "density": {"method": "It's an input.", "g_per_cm3": 2.43}, "pressure": {"method": "The static pressure at that density, in r²SCAN+rVV10 by our DFT code.", "known_error": "It was within 1.5 GPa of VASP's in 19 films. It depends on the quench, and isn't a prediction of a deposited film's stress.", "gpa": 1.8}, "thermal_conductivity": {"method": "Calculated by the harmonic theory of Allen and Feldman, in r²SCAN+rVV10 without spin, by our plane-wave PAW DFT code. That relaxed the cell's atoms again at its volume, to 0.003 eV/Å, and found its force constants by perturbation theory, at 500 eV and the k-point (¼, ¼, ¼). They were interpolated to 4×4×4 wavevectors. The long-ranged forces of the Born charges are left out in this cell, where the filled and empty levels at that k-point, which may be a defect's, lie within 0.5 eV, and the levels there are smeared by 0.05 eV. A mode's diffusivity sums its couplings to the others by the heat flux, and we gave that sum's delta function a Gaussian's standard deviation of 1.2 meV, which is four spacings of the lower half of the modes. The modes have Bose–Einstein statistics, and the structure is frozen at every temperature. Anharmonicity, the long free paths of sound waves, any electrons' heat and a film's interfaces are left out.", "known_error": "It failed its check, and can read far too low. For 17 films of silicon nitride, silicon and carbon at room temperature, it gave a median 0.7 of the measured value, and 0.4 to 1.0 for eight in ten. It told them apart no better than one constant does. Hydrogenated silicon came out at a third of the measured value, and a bulk diamond-like carbon at under a tenth. Three carbon films read 0.8 to 1.5 at room temperature, and 0.4 to 0.9 at 100 K.", "cautions": ["Some of these results are doubtful; see the notes after them."], "at_300_k_w_per_m_k": 0.751, "along_x_y_and_z_at_300_k_w_per_m_k": [0.739, 0.753, 0.763], "by_temperature_w_per_m_k": {"100 K": 0.443, "150 K": 0.588, "200 K": 0.671, "250 K": 0.72, "300 K": 0.751, "400 K": 0.786, "500 K": 0.804, "600 K": 0.814}, "notes_on_the_results": {"cautions": ["In this cell, halving or doubling the Gaussian changes the value at 100 K by 14%."]}}, "run_times": ["r²SCAN+rVV10 relaxation, perturbation theory and Allen–Feldman sums in our DFT code (104 atoms): 675 s on 16 vCPUs (AMD EPYC)."]}